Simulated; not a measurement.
{"formula": "SrCu2(BO3)2", "space_group": "I-42m", "property": "surface energy and band edges", "of": {"face": "(1 0 1)", "terminations": ["CuO2, with O at 0.13 Å beneath it as cut", "O, with Cu at 0.14 Å beneath it as cut"]}, "method": {"name": "r²SCAN on a slab, with HSE06 for the band edges that are marked so", "program": "dft", "known_error": "Magnets with a gap are untested, and on ten faces of other crystals ionisation energies were on average 0.8 eV too low in r²SCAN and 0.4 eV off in HSE06, and up to 1.7 and 1.1 too low."}, "notes": ["The slab was started in the crystal's magnetic order, and no other was tried at the face.", "The band edges are the crystal's own, and leave out the face's states in the gap, which either side may hold.", "The moments are sizes, for each element's outermost atoms, however deep those lie. Each is within a sphere whose radius is about 0.4 of its atom's shortest bond, so a change in that bond at the face changes the value by that alone.", "The cut breaks 7.9 Sr–O (2.60 to 2.65 Å) and 4.0 Cu–O (1.93 Å) bonds per nm², for the two new faces together.", "The slab's two sides differ, so its energy and stress are their means, and any pair of numbers is in the order of the terminations.", "The slab's atoms weren't shaken in DFT, so any distortion that orders the orbitals at the face may have been missed. In our tests with a U on six faces whose ions have a choice of orbitals, shaking lowered two surface energies, by 12 and 23%.", "The slab is bare and stoichiometric. A learned potential (PET-OMat) chose its cut and starting positions, from which r²SCAN relaxed it, with its middle held. A reconstruction may have been missed.", "The remaining notes are on the crystal's structure and ground state.", "A non-collinear magnetic order, of which none was calculated, may be lower.", "r²SCAN can choose the wrong magnetic order, or give one to a crystal that really has none."], "caution": "The crystal's structure or ground state is in some doubt; see the notes after the results.", "values": {"mean_surface_energy_J_per_m2": 0.54, "ionisation_energy_eV": [5.19, 5.19], "electron_affinity_eV": [3.7, 3.7], "ionisation_energy_hse06_eV": [6.32, 6.31], "electron_affinity_hse06_eV": [2.48, 2.47], "filled_surface_states_above_valence_top_eV": 0.17, "empty_surface_states_below_conduction_bottom_eV": 0.44, "mean_tensile_surface_stress_averaged_over_directions_N_per_m": 0.0, "outer_atoms_move_out_from_slab_middle_A": [{"O": -0.35, "Cu": -0.46}, {"O": -0.54}], "moment_within_spheres_of_topmost_atoms_μB": [{"Cu": 0.55}, {"Cu": 0.52}], "their_moment_within_spheres_in_the_crystal_μB": [{"Cu": 0.65}, {"Cu": 0.65}]}, "structure": {"cell": {"a": 8.999, "c": 6.682}, "sites": [["Sr", "4c", 0, 0.5, 0], ["Cu", "8i", 0.1148, 0.1148, 0.2233], ["B", "8i", 0.2042, 0.2042, 0.7581], ["O", "8i", 0.0982, 0.0982, 0.787], ["O", "16j", 0.1462, 0.328, 0.2447]], "relaxed_in": "r²SCAN", "starting_structure": "a measured one from the Crystallography Open Database", "slab": {"atoms": 66, "thickness_A": 16.1, "surface_cell": {"a": 7.19, "b": 7.19, "gamma": 77.5}}}, "ground_state": {"method": "r²SCAN", "program": "dft", "energy_above_hull_meV_per_atom": 35, "magnetic_order": "antiferromagnetic"}, "notes_on_the_results": {"notes": ["The remaining notes are on the crystal's structure and ground state.", "Without a U, the gap in r²SCAN of a compound with moments on an open d shell can be several times too narrow."]}, "run_times": {"this_property": ["The learned potential PET-OMat, first guess at the structure, which DFT may not use (22 atoms): 10 s on 4 vCPUs (AMD EPYC).", "The learned potential PET-OMat, screening and relaxations of candidate slabs, 5 runs: from 9 s (at most 96 atoms) to 9.9 min (at most 96 atoms, 8 faces) on 16 vCPUs (AMD EPYC), summing to 26 min.", "r²SCAN single point, 20 runs (spin-polarised): from 16 s (22 atoms, 45 k-points) to 6.5 min (176 atoms, 8 k-points, cell with vacuum) on 16 vCPUs (AMD EPYC), summing to 47 min.", "r²SCAN single point, 2 runs (176 atoms, 28 k-points, spin-polarised, cell with vacuum): 13 to 15 min each on 32 vCPUs (Intel Xeon).", "r²SCAN relaxation in a fixed cell, 8 runs (spin-polarised, cell with vacuum): from 65 s (44 atoms, 9 k-points, 6 steps) to 13 min (176 atoms, 6 k-points, 8 steps) on 16 vCPUs (AMD EPYC), summing to 36 min.", "r²SCAN single point with band energies, 4 runs (spin-polarised, cell with vacuum): from 2.5 min (66 atoms, 16 k-points, bands at 20 k-points) to 15 min (176 atoms, 8 k-points, bands at 17 k-points) on 16 vCPUs (AMD EPYC), summing to 38 min.", "r²SCAN single point with band energies (22 atoms, 3×3×3 k-mesh, bands at 1 k-point, spin-polarised): 20 s on 4 vCPUs (AMD EPYC).", "HSE06 single point with band energies (22 atoms, 3×3×3 k-mesh, bands at 7 k-points, spin-polarised): 48 s on 16 vCPUs (AMD EPYC).", "HSE06 single point, 3 runs (spin-polarised, cell with vacuum): from 3.7 min (44 atoms, 9 k-points) to 13 min (110 atoms, 4 k-points) on 16 vCPUs (AMD EPYC), summing to 22 min.", "Together these used 60 vCPU-hours.", "These runs were for 4 cuts of its faces together."]}}